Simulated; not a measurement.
{"formula": "YHf", "space_group": "P-6m2", "property": "optical response and colour of a metal", "method": {"name": "r²SCAN", "program": "dft", "known_error": "In our tests on 21 metals, its reflectance near 633 nm missed the measured one by 4 percentage points in the median, but by 19 to 28 in copper, TiN and AuAl₂, and in an earlier test by 38 in VN."}, "notes": ["The spectrum is that of independent particles, without local fields or spin–orbit coupling. The free electrons' damping isn't calculated, but taken as 0.1 eV. The transitions between bands are smeared by 0.1 eV, and their lifetimes, which would smooth peaks and dips, are left out.", "A reflectance is a flat surface's at normal incidence, and the colour is that of its mirror reflection in daylight. They and ε are means over polarisations. The film is free-standing and has that mean ε, and the sunlight is AM1.5G. The sphere is far smaller than the wavelength, and a value for a range is a mean over photon energy. The dip is the lowest clear local minimum from 390 to 750 nm, and its place is only rough.", "The lowest plasmon is taken as the first energy at which ε₁ rises through zero with an ε₂ under 2, or under 5 if that zero is sharp. The strongest peak of energy loss can lie far higher."], "values": {"unscreened_plasma_energy_of_free_electrons_eV": 3.45, "least_unscreened_plasma_energy_over_polarisations_eV": 3.39, "polarisation_of_plasmon_and_onset": "none, as they are those of the mean ε", "lowest_plasmon_eV": 7.8, "interband_onset_eV": null, "reflectance_percent": {"450 nm": 57, "550 nm": 59, "633 nm": 53, "650 nm": 53}, "permittivity_at_633_nm": {"ε1": 3.6, "ε2": 26}, "dip_in_reflectance": {"wavelength_nm": 480, "reflectance_percent": 54}, "interband_ε2": {"0.5 eV": 85, "0.75 eV": 29, "1 eV": 22, "1.25 eV": 21, "1.5 eV": 22, "2 eV": 25, "3 eV": 13, "5 eV": 5.1}, "colour_CIELAB": {"L*": 80, "a*": -1, "b*": 0, "C*": 1}, "sunlight_absorbed_by_an_opaque_piece_percent": 44, "daylight_through_a_10_nm_film_percent": 19, "width_of_hyperbolic_range_eV": 0.0, "absorption_of_a_small_sphere_in_water_um2_per_um3": {"400 to 700 nm": 14, "700 to 1350 nm": 5.5}, "mean_interband_ε2_from_800_to_2500_nm": 29}, "structure": {"cell": {"a": 3.394, "c": 5.348}, "sites": [["Y", "1a", 0, 0, 0], ["Hf", "1d", "1/3", "2/3", 0.5]], "relaxed_in": "r²SCAN", "starting_structure": "a calculated one from the Open Quantum Materials Database"}, "ground_state": {"method": "r²SCAN", "program": "dft", "energy_above_hull_meV_per_atom": 204, "magnetic_order": "none"}, "notes_on_the_results": {"notes": ["The free electrons' plasma energy is 3.45 eV (3.5 across c and 3.4 along c). The mean ε₁ first rises through zero at 0.36 eV, but with an ε₂ of 71 that is too damped to count as a plasmon. The lowest zero that is sharp, or has little loss, is the plasmon at 7.80 eV. By axis, the lowest plasmons are: 7.77 eV (a zero at 0.78 eV is too damped) across c and 7.93 eV (a zero at 0.28 eV is too damped) along c.", "Up to 8 eV, the mean ε₂ of the transitions between bands has local peaks of 90 at 0.5 eV and 25 at 2.0 eV. It is already over 1 at 0.3 eV, the lowest energy that is looked at, so no onset is given. A clear window, in which it stays under 1 just above the plasmon, is looked for only where the plasmon lies under 5 eV.", "At 633 nm, by axis, ε is 7.1 + 18i across c and −3.3 + 42i along c. Depending on the polarisation, it reflects 47% across c and 66% along c, a contrast of 19 points.", "The absorption of a small sphere of it in water has no strong, clear peak between 0.5 and 5 eV, but rises to 88 μm² per μm³ by 5 eV. The sphere's plasmon needs ε₁ near −3.5 and a small ε₂.", "From 0.79 eV to 1.23 eV, ε₁ is negative for one polarisation and positive for another, and that is the widest of several such stretches. But to count as hyperbolic it has to be larger in size than ε₂ in both, and no such range is 0.05 eV wide. Within that stretch it comes nearest at 1.08 eV, where ε is 7.1 + 22i across c and −7.3 + 22i along c."]}, "run_times": {"this_property": ["r²SCAN single point with independent-particle optics (2 atoms, 1,352 k-points, 46 bands, k·p interpolation between the k-points): 33 s on 4 vCPUs (Intel Xeon)."]}}